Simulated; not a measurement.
{"formula": "InAlAs2", "space_group": "R3m", "property": "piezoelectric response", "method": {"name": "r²SCAN+rVV10, from the Berry phases and stresses of strained cells, the Born charges and the vibrations at Γ, at 0 K, with the response to a field in r²SCAN", "program": "dft", "known_error": "In our tests of r²SCAN on three crystals like wurtzite, d₃₃ was 2 to 20% from the measured one, and a soft crystal's coefficients, or those whose electrons' and atoms' parts largely cancel, can be much further off."}, "notes": ["The coefficients are the independent ones of one domain, in Voigt's notation, with x along a and y in the plane of a and b. e is for a held strain, and d for a free crystal."], "caution": "Some of these results are doubtful; see the notes after them.", "structure": {"cell": {"a": 4.149, "c": 20.368}, "sites": [["In", "3a", 0, 0, 0], ["Al", "3a", 0, 0, 0.4989], ["As", "3a", 0, 0, 0.1293], ["As", "3a", 0, 0, 0.6186]], "relaxed_in": "r²SCAN+rVV10", "starting_structure": "a guess, made by putting other elements into another crystal's structure, and relaxing or resizing it with learned potentials"}, "values": {"largest_longitudinal_e_C_per_m2": 0.06, "largest_longitudinal_d_pC_per_N": 0.7, "largest_shear_d_pC_per_N": 1.4, "size_of_hydrostatic_d_pC_per_N": 0.1, "largest_longitudinal_g_mV_m_per_N": 6.4, "largest_thickness_coupling_k2_percent": 0.0, "largest_shear_thickness_coupling_k2_percent": 0.1, "largest_clamped_film_e31f_C_per_m2": 0.06, "largest_harvesting_figure_GPa": 0.0, "e_C_per_m2": {"e15": 0.04, "e22": 0.04, "e31": 0.01, "e33": -0.01}, "d_pC_per_N": {"d15": 1.2, "d22": 0.3, "d31": 0.1, "d33": -0.2}, "elastic_constants_GPa": {"C11": 121, "C12": 43.9, "C13": 37.0, "C33": 133, "C44": 30.8, "C14": -10.7}}, "ground_state": {"method": "r²SCAN+rVV10", "program": "dft", "energy_above_hull_meV_per_atom": 25, "magnetic_order": "none"}, "notes_on_the_results": {"notes": ["The longitudinal e is largest in size along (x, y, z) = (0.00, 0.91, 0.41), at +0.06 C/m². Of that, +0.86 comes from the electrons with the atoms held, and −0.80 from the atoms' shifts.", "A plate's most nearly longitudinal thickness vibration has a coupling k² of under 0.1%, however the plate is cut. A shear thickness vibration's k² is up to 0.1%, with the normal along a. Its motion is along (x, y, z) = (0.00, 0.82, −0.57), with an e of 0.06 C/m² in size and a stiffness at zero field of 46.2 GPa. The static permittivity along that normal is 12.2.", "In a film that its substrate holds in the plane, the transverse coefficient e₃₁,f, which is the charge on its faces for a stretch in the plane, is up to 0.06 C/m² in size, with the film's normal along (x, y, z) = (0.00, −0.80, 0.60). With that normal, e₃₁,f is −0.06 C/m² for a stretch along (x, y, z) = (0.00, 0.60, 0.80), against +0.03 for one across that. Of the −0.06, −0.77 comes from the electrons with the atoms held, and +0.71 from the atoms' shifts. The harvesting figure e₃₁,f²/ε is under 0.1 GPa.", "In size, the largest longitudinal d is 0.7 pC/N, along (x, y, z) = (0.00, 0.89, 0.45). The largest voltage coefficient g of a plate with electrodes on its faces, which is d over the free crystal's permittivity, both along its normal, is 6.4 mV m/N, along (x, y, z) = (0.00, 0.89, 0.45). The largest shear coefficient of any cut is 1.4 pC/N in size, with the field along a, and the shear in a plane that contains the field. The hydrostatic coefficient, which is the polarisation that an equal pressure on all sides gives, is 0.1 pC/N in size. For a field along the polar axis, in whichever sense gives the larger result, the least of the three principal strain coefficients is −0.1 pC/N. That is no further from zero than its error of 0.8 pC/N, so its sign isn't settled.", "No total e here reaches 0.1 C/m², and two programs' values can differ by 0.02 C/m², so e and the figures that follow from it are rough.", "The remaining notes are on the crystal's structure and ground state.", "The crystal lies 25 meV per atom above another structure of this formula, one from Alexandria in space group I-42d.", "At its size, the gap in r²SCAN+rVV10 is typically 20 to 40% too narrow, by our tests, and can be under half the real one."]}, "run_times": {"this_property": ["r²SCAN+rVV10 finite-difference Γ-point phonons with their ground state (4 atoms, 256 k-points): 21 s on 16 vCPUs (AMD EPYC).", "r²SCAN DFPT permittivity and Born charges with their ground state (4 atoms, 256 k-points, 1,372-point k-mesh for the density and further k-points of its own for the field's response): 79 s on 4 vCPUs (AMD EPYC).", "r²SCAN+rVV10 single point with Berry-phase polarisation, 5 runs (4 atoms, 8×8×8 k-mesh): 35 to 58 s each on 4 vCPUs (AMD EPYC), summing to 4.4 min.", "Together these used 29 vCPU-minutes."]}}